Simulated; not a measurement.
{"formula": "Sr2ScGaTe5", "space_group": "Cmc2_1", "property": "surface energy and band edges", "of": {"face": "(1 0 0)", "termination": "Sr0.5Sc0.5Te1.5 (out of Sr2ScGaTe5), with Sr1.5Sc0.5GaTe3.5 (out of Sr2ScGaTe5) at 2.15 Å and Sr2ScGaTe5 at 4.29 Å beneath it as cut"}, "method": {"name": "r²SCAN+rVV10 on a slab", "program": "dft"}, "notes": ["The cut isn't flat, but goes round some atoms.", "The slab is bare and stoichiometric. A learned potential (PET-OMat) chose its cut and starting positions, from which r²SCAN+rVV10 relaxed it, with its middle held.", "The values leave out spin–orbit coupling.", "The remaining notes are on the crystal's structure and ground state.", "Without spin–orbit coupling, a narrow gap in r²SCAN+rVV10 of a compound of Sb, Te, Hg or Tl can be too wide as well as too narrow.", "With spin–orbit coupling a gap in r²SCAN+rVV10 is usually too narrow, so it needn't be nearer the real one than the gap without."], "caution": "Some of these results are doubtful; see the notes after them.", "values": {"surface_energy_J_per_m2": null, "ionisation_energy_eV": null, "electron_affinity_eV": null}, "structure": {"cell": {"a": 4.292, "b": 19.579, "c": 13.624}, "sites": [["Sr", "4a", 0, 0.1202, 0], ["Sr", "4a", 0, 0.1281, 0.3635], ["Sc", "4a", 0, 0.207, 0.6594], ["Ga", "4a", 0, 0.4388, 0.2514], ["Te", "4a", 0, 0.0488, 0.6376], ["Te", "4a", 0, 0.2923, 0.0162], ["Te", "4a", 0, 0.3093, 0.313], ["Te", "4a", 0, 0.3523, 0.6796], ["Te", "4a", 0, 0.4983, 0.9162]], "relaxed_in": "r²SCAN+rVV10", "starting_structure": "a calculated one from the Alexandria database", "slab": {"atoms": 144, "thickness_A": 17.2, "surface_cell": {"a": 13.62, "b": 19.58, "gamma": 90.0}}}, "ground_state": {"method": "r²SCAN+rVV10", "program": "dft", "energy_above_hull_meV_per_atom": 16, "magnetic_order": "none"}, "notes_on_the_results": {"notes": ["More than 3.5 Å below the face, neighbouring atoms move 1.0 Å against each other as the slab relaxes, so it may no longer be a piece of this crystal. So its figures are unreliable, and none is given as a value.", "The cut breaks 9.0 Sr–Te (3.30 to 3.61 Å), 3.0 Sc–Te (2.90 to 3.01 Å) and 1.5 Ga–Te (2.66 Å) bonds per nm², besides 0.7 Sr–Te (4.04 Å) contacts, for the two new faces together."], "on_the_method": {"known_error": "None applies, since it gives no value."}}, "run_times": {"this_property": ["The learned potential PET-OMat, first guess at the structure, which DFT may not use (18 atoms): 9 s on 4 vCPUs (Intel Xeon).", "The learned potential PET-OMat, screening and relaxations of candidate slabs, 4 runs (at most 128 atoms): from 68 s (1 face) to 8.6 min (14 faces) on 16 vCPUs (AMD EPYC), summing to 13 min.", "r²SCAN+rVV10 relaxation in a fixed cell, 9 runs (cell with vacuum): from 82 s (36 atoms, 12 k-points, 6 steps) to 9.8 min (90 atoms, 4 k-points, 13 steps) on 16 vCPUs (Intel Xeon), summing to 42 min.", "r²SCAN+rVV10 single point, 25 runs: from 16 s (18 atoms, 63 k-points) to 8.6 min (54 atoms, 52 k-points, cell with vacuum) on 16 vCPUs, summing to 71 min.", "r²SCAN+rVV10 single point with band energies, 5 runs: from 16 s (18 atoms, 60 k-points, bands at 1 k-point) to 20 min (144 atoms, 6 k-points, bands at 9 k-points, cell with vacuum) on 16 vCPUs (Intel Xeon), summing to 50 min.", "r²SCAN+rVV10 single point with band energies (18 atoms, 40 k-points, bands at 1 k-point): 59 s on 4 vCPUs (Intel Xeon).", "HSE06 single point (18 atoms, 24 k-points): 36 s on 32 vCPUs (Intel Xeon).", "HSE06 single point, 2 runs (36 atoms, 8 k-points, cell with vacuum): 2.8 to 9.5 min each on 16 vCPUs (Intel Xeon).", "Together these used 51 vCPU-hours.", "These runs were for 8 cuts of its faces together."]}}